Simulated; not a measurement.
{"formula": "BaGa(BO3)F2", "space_group": "P6_3/m", "property": "surface energy and band edges", "of": {"face": "(1 0 -1 2)", "termination": "F (out of OF), with O (out of OF) at 0.45 Å and F at 1.06 Å beneath it as cut"}, "method": {"name": "r²SCAN on a slab, with HSE06 for the band edges that are marked so", "program": "dft", "known_error": "In our tests on ten faces, ionisation energies were on average 0.4 eV off in HSE06 and 0.8 in r²SCAN, and up to 1.1 and 1.7 too low (MgO), and seven faces' affinities 0.3 and 0.4 eV off on average, and up to 0.9 and 1.2; the surface energy is untested."}, "notes": ["The band edges are the crystal's own, and leave out the face's states in the gap.", "The cut isn't flat, but goes round some atoms.", "The cut breaks 9.6 Ba–F (2.86 Å), 9.6 Ba–O (2.94 Å) and 3.2 Ga–O (1.86 Å) bonds per nm², for the two new faces together.", "The slab is bare and stoichiometric. A learned potential (PET-OMat) chose its cut and starting positions, from which r²SCAN relaxed it, with its middle held. A reconstruction may have been missed.", "The remaining notes are on the crystal's structure and ground state.", "The gap in r²SCAN is typically 20 to 30% too narrow, by our tests."], "caution": "Some of these results are doubtful; see the notes after them.", "values": {"surface_energy_J_per_m2": 0.79, "ionisation_energy_eV": 8.09, "electron_affinity_eV": 2.07, "ionisation_energy_hse06_eV": 8.96, "electron_affinity_hse06_eV": 1.74, "gap_at_face_eV": 4.15, "filled_surface_states_above_valence_top_eV": 1.64, "empty_surface_states_below_conduction_bottom_eV": 0.23, "tensile_surface_stress_averaged_over_directions_N_per_m": -0.2, "outer_atoms_move_out_from_slab_middle_A": {"F": -0.19}}, "structure": {"cell": {"a": 4.894, "c": 9.579}, "sites": [["Ba", "2b", 0, 0, 0], ["Ga", "2c", "1/3", "2/3", 0.25], ["B", "2d", "2/3", "1/3", 0.25], ["O", "6h", 0.3753, 0.0652, 0.25], ["F", "4f", "1/3", "2/3", 0.0457]], "relaxed_in": "r²SCAN", "starting_structure": "a measured one from the Crystallography Open Database", "slab": {"atoms": 96, "thickness_A": 19.0, "surface_cell": {"a": 4.89, "b": 12.79, "gamma": 90.0}}}, "ground_state": {"method": "r²SCAN", "program": "dft", "energy_above_hull_meV_per_atom": 0, "magnetic_order": "none"}, "notes_on_the_results": {"notes": ["Relaxing moves F atoms by up to 2.5 Å, so the values are of a face that has rearranged, and may no longer end as it was cut.", "The gap is wider than any in our tests, so the band edges may be off by more than in those."]}, "run_times": {"this_property": ["The learned potential PET-OMat, first guess at the structure, which DFT may not use (16 atoms): 12 s on 4 vCPUs (AMD EPYC).", "The learned potential PET-OMat, screening and relaxations of candidate slabs, 4 runs: from 4.2 min (at most 128 atoms, 1 face) to 15 min (at most 128 atoms, 13 faces) on 16 vCPUs (AMD EPYC), summing to 32 min.", "r²SCAN single point, 5 runs (cell with vacuum): from 15 s (48 atoms, 25 k-points) to 74 s (80 atoms, 15 k-points) on 16 vCPUs, summing to 2.6 min.", "r²SCAN single point, 2 runs (cell with vacuum): 36 s (32 atoms, 9 k-points) and 76 s (48 atoms, 6 k-points) on 4 vCPUs (Intel Xeon).", "r²SCAN single point, 4 runs: from 7 s (16 atoms, 75 k-points) to 28 s (16 atoms, 80 k-points) on 4 vCPUs, summing to 78 s.", "r²SCAN single point, 2 runs (cell with vacuum): 24 s (64 atoms, 10 k-points) and 31 s (48 atoms, 15 k-points) on 16 vCPUs (AMD EPYC).", "r²SCAN relaxation in a fixed cell, 3 runs (cell with vacuum): from 10 s (32 atoms, 16 k-points, 4 steps) to 57 s (64 atoms, 8 k-points, 9 steps) on 16 vCPUs, summing to 1.9 min.", "r²SCAN relaxation in a fixed cell, 3 runs (cell with vacuum): from 13 s (48 atoms, 16 k-points, 3 steps) to 98 s (96 atoms, 8 k-points, 8 steps) on 16 vCPUs (Intel Xeon), summing to 3.1 min.", "r²SCAN single point with band energies, 3 runs (cell with vacuum): from 50 s (48 atoms, 25 k-points, bands at 14 k-points) to 3.4 min (96 atoms, 10 k-points, bands at 22 k-points) on 16 vCPUs (Intel Xeon), summing to 5.4 min.", "r²SCAN single point with band energies, 2 runs (16 atoms, bands at 1 k-point): 12 s (32 k-points) and 13 s (75 k-points) on 4 vCPUs (Intel Xeon).", "HSE06 single point with band energies (16 atoms, 32 k-points, bands at 1 k-point): 19 s on 16 vCPUs (Intel Xeon).", "HSE06 single point, 3 runs (cell with vacuum): from 25 s (32 atoms, 9 k-points) to 2.5 min (48 atoms, 6 k-points) on 16 vCPUs (Intel Xeon), summing to 4.7 min.", "Together these used 14 vCPU-hours.", "These runs were for 3 cuts of its faces together."]}}